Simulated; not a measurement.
{"formula": "NbNiRhIr", "space_group": "Pmmm", "property": "Mössbauer parameters", "of": {"nucleus": "193Ir"}, "method": {"name": "r²SCAN", "program": "dft", "known_error": "These runs use the DFT code's usual PAW data, as the ground state did."}, "notes": ["The hyperfine field rests on the calculated magnetic order, leaves out its orbital and dipolar parts, which can be as large, and isn't given as a value. It has hardly been tested at this nucleus, and may be several times off.", "Spin–orbit coupling is left out, which can move the gradients at and beside Ir. In our tests it moved some heavy elements' by next to nothing, and Bi's in Bi₂Se₃ by over half.", "The gradients are those of the magnetic state, whose order, uneven filling of the orbitals or slight distortion can give a site a gradient or an asymmetry that the structure's symmetry forbids.", "The remaining notes are on the crystal's structure and ground state.", "r²SCAN can give a metal moments that are too large, or that the real one lacks, and can choose the wrong order."], "values": {"sites": {"Ir": {"isomer_shift_mm_per_s": 1.02, "quadrupole_splitting_mm_per_s": 1.86, "Vzz_1e21_V_per_m2": 11.5, "asymmetry": 0.54, "Vzz_axis": "along a", "contact_hyperfine_field_T": null}}}, "structure": {"cell": {"a": 3.7, "b": 3.881, "c": 3.876}, "sites": [["Nb", "1a", 0, 0, 0], ["Ni", "1g", 0, 0.5, 0.5], ["Rh", "1f", 0.5, 0.5, 0], ["Ir", "1d", 0.5, 0, 0.5]], "relaxed_in": "r²SCAN", "starting_structure": "a calculated one from the Alexandria database"}, "ground_state": {"method": "r²SCAN", "program": "dft", "energy_above_hull_meV_per_atom": 27, "magnetic_order": "ferromagnetic"}, "notes_on_the_results": {"notes": ["The parameters are for atoms at rest. Velocities are for the γ ray of 73 keV. The splitting has the sign of eQVzz, for the ground level's tabulated quadrupole moment Q of +751 mb (Stone, IAEA, INDC(NDS)-0833, 2021).", "At Ir the calculation gives a contact hyperfine field of −18.9 T, counted as positive along the crystal's net spin moment.", "By Löwdin's projections in the DFT code, Ir's d orbitals hold 7.98 electrons, and dxy + dx²−y² − (dxz + dyz)/2 − dz² is −0.02, with z along the axis of Vzz. These counts move charge from anions to cations, so they compare only between sites with like neighbours, and to about 0.03 electron. A positive imbalance makes Vzz more positive, but uneven p orbitals, which aren't counted, often outweigh it.", "The isomer shift is against Ir metal, from the density at the nucleus by a straight line that is fitted to the measured shifts of 7 sites. So few sites make the known error itself unsure, and five of them are complex ions, which we calculated in salts of our own choice."]}, "run_times": {"this_property": ["r²SCAN single point with electric field gradients (4 atoms, 18,216 k-points, spin-polarised): 74 s on 16 vCPUs (Intel Xeon).", "r²SCAN single point with electric field gradients on a coarser k-mesh as a check (4 atoms, 6,750 k-points, spin-polarised): 59 s on 16 vCPUs (Intel Xeon).", "r²SCAN single point (4 atoms, 4,050 k-points, spin-polarised): 49 s on 16 vCPUs (AMD EPYC).", "Together these used 49 vCPU-minutes."]}}